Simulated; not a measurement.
{"formula": "ZrTiSi2", "space_group": "P2_1/m", "property": "orbital make-up of the electronic states", "method": {"name": "r²SCAN, with Löwdin's projections of the states", "program": "our DFT code", "known_error": "In our tests on 61 crystals, our DFT code and VASP agreed within 0.05 eV on a centre and 1 point on a share nine times in ten, but another choice of orbitals often changes a share by 10 to 60% of itself, and typically moves a centre by 0.1 eV, or by 0.3 for an early metal's d and 0.7 for a metal's p."}, "notes": ["Our DFT code projects the states on free atoms' orbitals, made orthogonal by Löwdin's method, and our own script averages over energy, so counts and shares are approximate.", "A shell's centre is the mean energy of the middle 80% of its filled states, over all its element's atoms, and its marks are the means around their 10% and 90% points. Its count includes its share of the bonds, so a formally empty shell has one too.", "Energies are from the Fermi level, and states are counted down to −17 eV. A shell may have gaps between its marks, so its centre is a mean and needn't be a level. Weight in a distant band can pull a mark far out, and the centre too.", "Densities of states are of both spins, and are converged to about 5%, except beside narrow peaks and in dips. Those at the Fermi level are averaged over about 0.1 eV, so beside a steep edge they take in its tail.", "The rest of the states lies in shells that aren't named, such as most elements' outer s, or in no orbital, as between the atoms. Most metals' empty p shells aren't projected on, so their neighbours' counts and shares take in part of that weight."], "structure": {"cell": {"a": 5.17, "b": 3.711, "c": 6.795, "beta": 91.18}, "sites": [["Zr", "2e", 0.1289, 0.25, 0.178], ["Ti", "2e", 0.3746, 0.25, 0.6755], ["Si", "2e", 0.6357, 0.25, 0.0498], ["Si", "2e", 0.8514, 0.25, 0.5354]], "relaxed_in": "r²SCAN", "starting_structure": "a calculated one from the Open Quantum Materials Database"}, "values": {"filled_shells": {"Zr 4d": {"electrons_per_atom": 3.4, "centre_eV": -2.5, "lower_mark_eV": -6.7, "upper_mark_eV": -0.6}, "Ti 3d": {"electrons_per_atom": 3.0, "centre_eV": -1.87, "lower_mark_eV": -5.1, "upper_mark_eV": -0.4}, "Si 3p": {"electrons_per_atom": 2.9, "centre_eV": -3.82, "lower_mark_eV": -7.6, "upper_mark_eV": -1.7}}, "states_at_the_fermi_level_per_eV_per_atom": 0.24, "mean_states_per_eV_per_atom_in_ranges_from_the_fermi_level": {"−1.5 to 0 eV": 0.52, "−0.3 to 0 eV": 0.28, "0 to 0.3 eV": 0.3, "0 to 1.5 eV": 0.6}, "shares_at_the_fermi_level_percent": {"Ti 3d": 51, "Zr 4d": 32, "Si 3p": 11, "the rest": 7}, "states_at_the_fermi_level_per_eV_per_atom_of_its_element": {"Zr 4d": 0.31, "Ti 3d": 0.49, "Si 3p": 0.053}}, "ground_state": {"method": "r²SCAN", "program": "our DFT code", "energy_above_hull_meV_per_atom": 38, "magnetic_order": "none"}, "notes_on_the_results": {"notes": ["Within 1.5 eV of the Fermi level the density of states, per eV and atom and averaged over about 0.1 eV, is highest (0.98) at the upper end of that range. Within 1.5 eV of the Fermi level it is lowest (0.22) at −0.05 eV.", "The remaining notes are on the crystal's structure and ground state.", "Another structure of this formula, one from OQMD in space group Pmn2_1, lies 17 meV per atom below the crystal."]}, "run_times": {"this_property": ["Our DFT code, r²SCAN single point with density of states (8 atoms, 420 k-points, 2,340-point k-mesh for the density of states): 16 s on 16 vCPUs (AMD EPYC)."]}}